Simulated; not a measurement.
{"formula": "Ti2Pt2SnSi", "space_group": "Pm", "property": "point defect", "of": {"defect": "N on Si's site", "site": ["Si", "1a", 0.2455, 0, 0.243]}, "method": {"name": "HSE06 supercell at one k-point, with the atoms held where r²SCAN left them after a search in PBEsol, and corrected for its size", "program": "VASP 6.6.1, with our DFT code for the band gap and the permittivities, and pydefect 0.10.1 for the correction"}, "notes": ["Only the nearest neighbours are listed, so longer bonds may be left out.", "The remaining notes are on the crystal's structure and ground state.", "In an intermetallic compound, boride, carbide or silicide of a transition metal, the gap in r²SCAN can be too wide as well as too narrow.", "With spin–orbit coupling a gap in r²SCAN is usually too narrow, so it needn't be nearer the real one than the gap without."], "caution": "Some of these results are doubtful; see the notes after them.", "values": {"host_band_gap_eV": 1.43, "stable_charges": [0, -1, -2, -3], "transition_levels": [{"charges": "0/-1", "above_valence_band_eV": 0.5, "below_conduction_band_eV": 0.93}, {"charges": "-1/-2", "above_valence_band_eV": 0.68, "below_conduction_band_eV": 0.75}, {"charges": "-2/-3", "above_valence_band_eV": 1.1, "below_conduction_band_eV": 0.33}]}, "structure": {"cell": {"a": 10.441, "b": 4.257, "c": 10.469, "beta": 109.44}, "sites": [["Ti", "1a", 0, 0, 0], ["Ti", "1a", 0.2426, 0, 0.7536], ["Ti", "1a", 0.4903, 0, 0.4848], ["Ti", "1a", 0.751, 0, 0.2467], ["Ti", "1b", 0.1201, 0.5, 0.3632], ["Ti", "1b", 0.3687, 0.5, 0.1199], ["Ti", "1b", 0.627, 0.5, 0.8765], ["Ti", "1b", 0.8658, 0.5, 0.6202], ["Pt", "1a", 0.239, 0, 0.9987], ["Pt", "1a", 0.4962, 0, 0.7466], ["Pt", "1a", 0.7326, 0, 0.4838], ["Pt", "1a", 0.9999, 0, 0.2391], ["Pt", "1b", 0.1178, 0.5, 0.6361], ["Pt", "1b", 0.3673, 0.5, 0.357], ["Pt", "1b", 0.635, 0.5, 0.1321], ["Pt", "1b", 0.882, 0.5, 0.8826], ["Sn", "1a", 0.4977, 0, -0.0001], ["Sn", "1a", 0.7478, 0, 0.7452], ["Sn", "1a", 0.9951, 0, 0.4955], ["Sn", "1b", 0.3669, 0.5, 0.6165], ["Si", "1a", 0.2455, 0, 0.243], ["Si", "1b", 0.1203, 0.5, 0.8757], ["Si", "1b", 0.619, 0.5, 0.3671], ["Si", "1b", 0.875, 0.5, 0.1223]], "relaxed_in": "r²SCAN", "starting_structure": "a calculated one from the Open Quantum Materials Database"}, "ground_state": {"method": "r²SCAN", "program": "our DFT code", "energy_above_hull_meV_per_atom": 27, "magnetic_order": "none"}, "notes_on_the_results": {"notes": ["Charges from +1 to −3 were calculated, in a supercell of 72 atoms whose images lie 10.4 Å apart. There, at one mean-value k-point, away from Γ, VASP relaxed 25 defect structures with PBEsol, and then, with r²SCAN, the best at each charge that the defect held. A relaxation stops, often at its first step in the second functional, once it is predicted to gain under 4 meV more in the first or 8 meV in the second, and that gain is counted. One that runs out of steps may have up to 50 meV left. The size correction (after Kumagai and Oba) uses a static permittivity of 23. Of three sites it is on the one that is lowest at a charge of +1, by 0.06 and 0.09 eV in PBEsol. Its other charges were started only there, and on another site its levels may differ. Of the four sites that Si has, only three were calculated.", "VASP then ran HSE06 on five of the defect's structures and on the perfect cell, with the atoms held. Those are the states that were stable in r²SCAN or might become so, and the hybrid hasn't tested any other charge. The valence-band top is the perfect cell's highest level, moved by r²SCAN's step from its k-point to the true top, and the gap of 1.4 eV is HSE06's by our DFT code. These values leave out spin–orbit coupling, which narrows the ground state's gap by 0.12 eV.", "As the Fermi level rises through the gap, the defect's charge goes from 0 to −1, then −2, then −3. (0/−1) lies 0.50 eV above the valence-band top and 0.93 eV below the conduction-band bottom. (−1/−2) lies 0.68 eV above the valence-band top and 0.75 eV below the conduction-band bottom. (−2/−3) lies 1.10 eV above the valence-band top and 0.33 eV below the conduction-band bottom. No positive state was found to be stable in the gap (though the crossing (+1/0) lies only 0.46 eV inside the valence band).", "Counting from the valence-band top, the study from r²SCAN's energies, in the same gap, has (+1/−1) at 0.17 eV; (−1/−2) at 0.74 eV; (−2/−3) at 1.05 eV.", "At a charge of 0, with one unpaired electron and 74% of the atoms' spin on four Ti, it has 3 Ti at 1.89 to 2.45 Å and 2 Pt at 2.25 to 2.70 Å, where Si had 4 Pt at 2.54 to 2.56 Å and 6 Ti at 2.94 to 2.99 Å (of which 3 Ti are now 3.74 to 4.12 Å away and 2 Pt are now 2.95 to 3.93 Å away), and lies 1.3 Å off the site, and one Ti atom has moved 0.9 Å towards the defect's site. At a charge of −1, it has 3 Ti at 1.87 to 2.43 Å and 2 Pt at 2.23 to 2.70 Å, where Si had 4 Pt at 2.54 to 2.56 Å and 6 Ti at 2.94 to 2.99 Å (of which 3 Ti are now 3.73 to 4.20 Å away and 2 Pt are now 3.00 to 3.96 Å away), and lies 1.4 Å off the site, and one Ti atom has moved 0.9 Å towards the defect's site. At a charge of −2, with one unpaired electron and 75% of the atoms' spin on four Ti, it has 3 Ti at 1.87 to 2.42 Å and 2 Pt at 2.23 to 2.68 Å, where Si had 4 Pt at 2.54 to 2.56 Å and 6 Ti at 2.94 to 2.99 Å (of which 3 Ti are now 3.73 to 4.16 Å away and 2 Pt are now 3.09 to 3.99 Å away), and lies 1.4 Å off the site, and one Ti atom has moved 0.9 Å towards the defect's site. At a charge of −3, it has 3 Ti at 1.92 to 2.05 Å and 1 Pt at 2.15 Å, where Si had 4 Pt at 2.54 to 2.56 Å and 6 Ti at 2.94 to 2.99 Å (of which 3 Ti are now 3.78 to 4.27 Å away and 3 Pt are now 3.04 to 4.16 Å away), and lies 1.6 Å off the site, and one Ti atom has moved 1.0 Å towards the defect's site.", "In r²SCAN another spin lay about as low at a charge of −1. The hybrid wasn't run with that spin, so such a charge may be more stable than it seems here.", "The charge −1 is stable by only 0.09 eV, which is within this method's error, so it may not be stable at all.", "The remaining notes are on the crystal's structure and ground state.", "The ground state's band edges weren't searched for again with spin–orbit coupling, so its gap with that may be too wide."], "on_the_method": {"known_error": "Twenty donors' levels were 0.13 eV from measured ones on average, but the eight deeper than 0.1 eV were 0.3 off and the worst 1.2."}}, "run_times": {"this_property": ["Our DFT code, r²SCAN single point (24 atoms, 24 k-points): 27 s on 4 vCPUs (AMD EPYC).", "Our DFT code, HSE06 single point with band energies (24 atoms, 48 k-points, bands at 1 k-point): 5.6 min on 32 vCPUs (Intel Xeon).", "Our DFT code, r²SCAN single point with band energies (24 atoms, 48 k-points, bands at 4 k-points): 14 s on 16 vCPUs (AMD EPYC).", "Our DFT code, r²SCAN DFPT Γ-point phonons, permittivity and Born charges with their ground state (24 atoms, 60 k-points, further k-points of its own for the field's response): 6.5 min on 16 vCPUs (AMD EPYC).", "pydefect, finite-size charge corrections, 32 runs: 2 to 5 s each on 4 vCPUs, summing to 75 s.", "Its runs, timed or not, include those on the perfect crystal, and the semilocal search for the defect's structures."]}}